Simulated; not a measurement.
{"formula": "Fe2PdCl6", "space_group": "C2/c", "property": "orbital make-up of the electronic states", "method": {"name": "r²SCAN+U+rVV10 (U = 2.5 eV on Fe), with Löwdin's projections of the states", "program": "our DFT code", "known_error": "In our tests on eleven compounds of Cr to Ni, VASP's U, which acts on other orbitals than our DFT code's, gave the d states 1 to 9 points more of the valence edge, in one made the lowest empty state another band's, and moved the d states' centre up by up to 0.4 eV and the anion's p down by up to 0.6 in the five where those were compared, while another choice of orbitals often changes a share by 10 to 60% of itself."}, "notes": ["Our DFT code projects the states on free atoms' orbitals, made orthogonal by Löwdin's method, and our own script averages over energy, so counts and shares are approximate.", "A shell's centre is the mean energy of the middle 80% of its filled states, over all its element's atoms, and its marks are the means around their 10% and 90% points. Its count includes its share of the bonds, so a formally empty shell has one too.", "Energies are from the valence-band top, and states are counted down to −12 eV, or −17 for Cl 3p. A shell may have gaps between its marks, so its centre is a mean and needn't be a level. Weight in a distant band can pull a mark far out, and the centre too.", "The U lowers the filled states of the shell that it acts on and raises the empty ones, so these figures depend on its size.", "The shares of the highest filled and the lowest empty state are means over any states that are degenerate with them. Those within 0.3 eV can differ, since a flatter band nearby can outweigh that state.", "The rest of the states lies in shells that aren't named, such as most elements' outer s, or in no orbital, as between the atoms. Most metals' empty p shells aren't projected on, so their neighbours' counts and shares take in part of that weight.", "The remaining notes are on the crystal's structure and ground state.", "In our tests on five chlorides and bromides, the gap in r²SCAN with a U was up to 1.5 eV too narrow.", "r²SCAN+U+rVV10 can choose the wrong magnetic order, or give one to a crystal that really has none."], "caution": "The crystal's structure or ground state is in some doubt; see the notes after the results.", "values": {"filled_shells": {"Fe 3d": {"electrons_per_atom": 6.2, "centre_eV": -3.85, "lower_mark_eV": -5.7, "upper_mark_eV": -0.7}, "Pd 4d": {"electrons_per_atom": 8.8, "centre_eV": -1.67, "lower_mark_eV": -4.7, "upper_mark_eV": -0.2}, "Cl 3p": {"electrons_per_atom": 5.5, "centre_eV": -3.03, "lower_mark_eV": -5.2, "upper_mark_eV": -1.2}}, "shares_within_0.3_eV_of_the_valence_band_top_percent": {"Pd 4d": 53, "Cl 3p": 27, "Fe 3d": 15, "the rest": 5}, "shares_within_0.3_eV_of_the_conduction_band_bottom_percent": {"Pd 4d": 44, "Cl 3p": 42, "Fe 3d": 8, "the rest": 7}, "shares_of_the_highest_filled_state_percent": {"Pd 4d": 60, "Cl 3p": 27, "Fe 3d": 7, "the rest": 5}, "shares_of_the_lowest_empty_state_percent": {"Pd 4d": 44, "Cl 3p": 39, "Fe 3d": 9, "the rest": 8}}, "structure": {"cell": {"a": 11.713, "b": 10.271, "c": 7.128, "beta": 90.35}, "sites": [["Fe", "8f", 0.1845, 0.0706, 0.299], ["Pd", "4e", 0, 0.4074, 0.25], ["Cl", "8f", 0.12, 0.4242, 0.6545], ["Cl", "8f", 0.1185, 0.0926, 0.6046], ["Cl", "8f", 0.1285, 0.2565, 0.134]], "relaxed_in": "r²SCAN+U+rVV10 (U = 2.5 eV on Fe)", "starting_structure": "a calculated one from the Alexandria database"}, "ground_state": {"method": "r²SCAN+U+rVV10", "program": "our DFT code", "energy_above_hull_meV_per_atom": 103, "magnetic_order": "antiferromagnetic"}, "notes_on_the_results": {"notes": ["The remaining notes are on the crystal's structure and ground state.", "The electrons with a U may settle in several states, and this is the lowest that a search found in this cell."]}, "run_times": {"this_property": ["Our DFT code, r²SCAN+U+rVV10 single point with density of states (36 atoms, 36 k-points, 240-point k-mesh for the density of states, spin-polarised): 6.0 min on 16 vCPUs (Intel Xeon)."]}}